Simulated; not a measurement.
{"formula": "Cs2NbCl5F", "space_group": "I4mm", "property": "effective masses", "method": {"name": "r²SCAN+rVV10 without spin–orbit coupling or phonons, as the bare bands' conductivity masses, averaged over each edge's carriers at 300 K", "program": "The DFT code and BoltzTraP2 26.3.1"}, "notes": ["A carrier's mass is the harmonic mean over directions.", "The distance to the next band is the least at one k-point, among the states within 0.1 eV of the edge.", "The masses are averaged over magnetic domains.", "The moments are held in their order, which a real crystal may have lost at 300 K. Another order, even of nearly the same energy, can halve or double a heavy mass.", "The remaining notes are on the crystal's structure and ground state.", "Without a U, the gap in r²SCAN+rVV10 of a compound with moments on an open d shell can be several times too narrow.", "r²SCAN+rVV10 can choose the wrong magnetic order, or give one to a crystal that really has none."], "caution": "Some of these results are doubtful; see the notes after them.", "structure": {"cell": {"a": 7.325, "c": 9.816}, "sites": [["Cs", "4b", 0, 0.5, 0], ["Nb", "2a", 0, 0, 0.2503], ["Cl", "2a", 0, 0, 0.0054], ["Cl", "8c", 0.2367, 0.2367, 0.2503], ["F", "2a", 0, 0, 0.4435]], "relaxed_in": "r²SCAN+rVV10", "starting_structure": "a calculated one from the Alexandria database"}, "values": {"electron_mass_mₑ": 4.6, "electron_masses_by_direction_mₑ": {"in the ab plane": 5.9, "along c": 3.1}, "electron_density_of_states_mass_mₑ": 5.0, "effective_density_of_conduction_states_at_300_K_per_cm3": 2.8e+20, "distance_to_the_next_conduction_band_of_its_spin_eV": 0.01, "hole_mass_mₑ": 35, "hole_masses_by_direction_mₑ": {"in the ab plane": 37, "along c": 30}, "hole_density_of_states_mass_mₑ": 11, "effective_density_of_valence_states_at_300_K_per_cm3": 9.3e+20, "distance_to_the_next_valence_band_of_its_spin_eV": 2.34}, "ground_state": {"method": "r²SCAN+rVV10", "program": "dft", "energy_above_hull_meV_per_atom": 2, "magnetic_order": "antiferromagnetic"}, "notes_on_the_results": {"notes": ["The gap of these bands, 0.83 eV, is well under HSE06's, 2.05, so their edges may be other states than the real ones, or have other shapes.", "The magnetic cell is twice as large as the crystal's primitive cell. That folds the bands, so the next band can be the same one, brought from another wavevector."], "on_the_method": {"known_error": "We have no test on magnets or on bands as narrow as its electrons' and holes', whose masses depend strongly on the functional, and whose real carriers often hop as small polarons."}}, "run_times": {"this_property": ["r²SCAN+rVV10 single point with band energies, 6 runs (18 atoms, 72 k-points, spin-polarised): from 29 s (bands at 20 k-points) to 4.5 min (bands at 320 k-points) on 16 vCPUs (Intel Xeon), summing to 11 min.", "BoltzTraP2, band interpolation and Boltzmann transport (18 atoms, 8 bands, 147 irreducible k-points): 3 s on 4 vCPUs (AMD EPYC).", "Together these used 3.0 vCPU-hours."]}}